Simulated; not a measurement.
{"formula": "Ni5GaSb", "space_group": "P4/mmm", "property": "relaxed structure and formation energy", "method": {"name": "r²SCAN", "program": "dft", "known_error": "On alloys and other crystals with few anions or none in our tests, it missed measured formation enthalpies by 0.05 eV per atom and volumes by 1.5% on average. Its competing phases and elements may have used any of our builds. Put on one zero, their energies agreed within 0.13 meV per atom in nine of ten, but about one magnetic run in fifty ended in another state."}, "notes": ["A learned potential took the relaxation's first steps, and DFT finished it. No distortion of lower symmetry was looked for, except any that an order of spins or orbitals brings, so the crystal may be unstable against one.", "The values with spin–orbit coupling rest on a further run, with no atom moved. All the others leave it out.", "The hull is built from a list of measured and predicted phases of these elements, in the same method. Most of those were relaxed by a learned potential and then loosely by DFT, which in a few left the potential's cell as it was.", "In our tests the cohesive energies of 22 transition metals missed by 0.4 eV per atom on average, and a compound carries its elements' errors in proportion.", "The states at the Fermi level are averaged over about 0.1 eV.", "A label such as Ni1 counts that element's sites, in the structure's order.", "Our list of phases has no other structure of this formula, so none was compared."], "structure": {"cell": {"a": 3.616, "c": 6.924}, "sites": [["Ni", "1a", 0, 0, 0], ["Ni", "4i", 0, 0.5, 0.2435], ["Ga", "1c", 0.5, 0.5, 0], ["Sb", "1b", 0, 0, 0.5]], "relaxed_in": "r²SCAN", "before_relaxation": {"source": "a calculated one from the Open Quantum Materials Database", "space_group": "P4/mmm", "cell": {"a": 3.679, "c": 6.907}, "sites": [["Ni", "1a", 0, 0, 0], ["Ni", "4i", 0, 0.5, 0.2442], ["Ga", "1c", 0.5, 0.5, 0], ["Sb", "1b", 0, 0, 0.5]]}}, "values": {"formation_energy_eV_per_atom": -0.185, "energy_above_hull_meV_per_atom": 47, "cohesive_energy_eV_per_atom": 4.28, "band_gap_eV": 0.0, "states_at_fermi_level_per_eV_per_atom": 0.34, "unenhanced_sommerfeld_coefficient_mJ_per_K2_per_mol_of_atoms": 0.81, "density_g_per_cm3": 8.9, "volume_Å3_per_atom": 12.93, "magnetic_order": "none", "formation_energy_with_spin_orbit_eV_per_atom": -0.184, "band_gap_with_spin_orbit_eV": 0.0, "states_at_fermi_level_with_spin_orbit_per_eV_per_atom": 0.35, "dimensions_of_bonding": 3, "is_polar": false, "nearest_neighbours_Å": {"Ni–Ga": 2.47, "Ni–Ni": 2.47, "Ni–Sb": 2.53}, "neighbours": {"Ni1": "8 Ni at 2.47 Å and 4 Ga at 2.56 Å [cuboctahedron]", "Ni2": "6 Ni (2 at 2.47 and 4 at 2.56 Å), 2 Ga at 2.47 Å and 2 Sb at 2.53 Å", "Ga": "12 Ni (8 at 2.47 and 4 at 2.56 Å) [cuboctahedron]", "Sb": "8 Ni at 2.53 Å [distorted cube]"}, "shortest_distances_of_other_pairs_Å": {"Ga–Ga": 3.62, "Sb–Sb": 3.62}, "lowest_mixture_of_other_formulas": [{"formula": "Ni3Ga", "space_group": "Pm-3m", "share_of_atoms": 0.571, "formation_energy_eV_per_atom": -0.278, "structure_is_from": "the Materials Project"}, {"formula": "NiSb", "space_group": "P6_3/mmc", "share_of_atoms": 0.286, "formation_energy_eV_per_atom": -0.255, "structure_is_from": "the Materials Project"}, {"formula": "Ni", "share_of_atoms": 0.143}], "energy_above_that_mixture_meV_per_atom": 47}, "notes_on_the_results": {"notes": ["The formation energy is relative to ferromagnetic fcc Ni, α-Ga and rhombohedral Sb.", "No lower state came from starting with parallel or opposed spins."]}, "run_times": {"relaxation_and_ground_state": ["The learned potential PET-OMat, first guess at the structure, which DFT may not use (7 atoms): 9 s on 4 vCPUs (Intel Xeon).", "r²SCAN single point, 12 runs: from 6 s (7 atoms, 384 k-points, spin-polarised, light settings) to 25 s (14 atoms, 196 k-points, spin-polarised, light settings) on 4 vCPUs (AMD EPYC), summing to 2.4 min.", "r²SCAN single point (14 atoms, 250 k-points, spin-polarised, light settings): 15 s on 16 vCPUs (AMD EPYC).", "r²SCAN relaxation (7 atoms, 400 k-points, 5 steps): 14 s on 4 vCPUs (AMD EPYC).", "r²SCAN single point with band energies (7 atoms, 486 k-points, bands at 234 k-points): 19 s on 4 vCPUs (AMD EPYC).", "r²SCAN single point with density of states (7 atoms, 216 k-points, 1,728-point k-mesh for the density of states): 13 s on 4 vCPUs (AMD EPYC).", "r²SCAN+SOC single point with density of states (7 atoms, 216 k-points, 1,728-point k-mesh for the density of states): 15 s on 16 vCPUs (AMD EPYC).", "Together these used 21 vCPU-minutes."]}}